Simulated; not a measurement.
{"formula": "DyHg", "space_group": "Pm-3m", "property": "Bader charges", "method": {"name": "r²SCAN, with Bader's analysis of the density", "program": "our DFT code", "known_error": "In our tests on ten compounds of lanthanides with 4f in the core, our DFT code's charge on the lanthanide was 0.03 to 0.08 e higher than VASP's, and no other element's differed by more."}, "notes": ["A Bader charge is not an oxidation state: in a salt it's usually smaller, and in an alloy it also counts how the atoms share the space.", "Our own script averages the atoms' charges, and gives any maximum of the density on a bond between two like atoms of a non-metal or metalloid to those atoms.", "Electrons between the atoms, as in an electride, count as an atom's unless the density has a maximum there.", "The values leave out spin–orbit coupling.", "The remaining notes are on the crystal's structure and ground state.", "Dy is calculated as trivalent, with its 4f electrons held in the core, so their moment and levels are left out. Its PAW file is pslibrary's, regenerated with an added f projector that was set by agreement with VASP.", "The ground state's values with spin–orbit coupling are our DFT code's without it, plus the changes that VASP finds in r²SCAN, since our DFT code can't add it with our PAW files that hold 4f electrons in the core."], "values": {"mean_charges_e": {"Dy": 1.54, "Hg": -1.54}, "mean_basin_volumes_Å3": {"Dy": 18.3, "Hg": 31.9}}, "structure": {"cell": {"a": 3.689}, "sites": [["Dy", "1a", 0, 0, 0], ["Hg", "1b", 0.5, 0.5, 0.5]], "relaxed_in": "r²SCAN", "starting_structure": "a measured one from the Crystallography Open Database"}, "ground_state": {"method": "r²SCAN", "program": "our DFT code", "energy_above_hull_meV_per_atom": 0, "magnetic_order_without_4f_moments": "none"}, "run_times": {"this_property": ["Our DFT code, r²SCAN single point with Bader charges (2 atoms, 4,394 k-points): 6 s on 4 vCPUs (AMD EPYC)."]}}